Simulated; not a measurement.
{"formula": "InGa3O6", "space_group": "Cm", "property": "band gap under pressure", "method": {"name": "r²SCAN, from cells of slightly less and more volume with the shape and atoms relaxed, at 0 K", "program": "dft", "known_error": "In our tests of r²SCAN on nine mostly stiff crystals without moments, the gap's dE/d ln V was on average 1.0 eV from the measured one and its dE/dP 7 meV per GPa, though a soft crystal's error per GPa can be many times that."}, "notes": ["The remaining notes are on the crystal's structure and ground state.", "The gap of an oxide of Zn, Cd, In or tetravalent Sn in r²SCAN is often half the real one."], "caution": "Some of these results are doubtful; see the notes after them.", "values": {"gap_slope_with_pressure_meV_per_GPa": null, "gap_slope_with_log_volume_eV": null, "least_direct_gap_slope_with_log_volume_eV": -4.35, "hydrostatic_bulk_modulus_GPa": 85.5}, "structure": {"cell": {"a": 11.506, "b": 3.174, "c": 6.763, "beta": 109.02}, "sites": [["In", "2a", 0, 0, 0], ["Ga", "2a", 0.2506, 0, 0.656], ["Ga", "2a", 0.4943, 0, 0.5226], ["Ga", "2a", 0.7876, 0, 0.2452], ["O", "2a", 0.3602, 0, 0.9164], ["O", "2a", 0.3065, 0, 0.4133], ["O", "2a", 0.6669, 0, 0.5822], ["O", "2a", 0.6329, 0, 0.074], ["O", "2a", 0.9572, 0, 0.291], ["O", "2a", 0.9924, 0, 0.6826]], "relaxed_in": "r²SCAN", "starting_structure": "a calculated one from the Alexandria database"}, "ground_state": {"method": "r²SCAN", "program": "dft", "energy_above_hull_meV_per_atom": 96, "band_gap_eV": 2.34, "magnetic_order": "none"}, "notes_on_the_results": {"notes": ["With 2% less and more volume (steps of 0.02 in ln V), and the shape and atoms relaxed, the pressure changes by +1.56 and −1.86 GPa, which is a bulk modulus of 85.5 GPa. Each 1% of volume changes a by 0.43%, b by 0.28% and c by 0.50%, and the angles too.", "The r²SCAN gap changes by +46 meV when squeezed and by −57 meV when stretched. Those make no single slope, as the top of the valence bands moves to another k-point when squeezed. The squeezed side alone gives a dE/d ln V of −2.28 eV and the stretched side −2.86, and neither counts as a result.", "The least direct gap changes by +85 meV when squeezed and by −89 meV when stretched, so its dE/d ln V is −4.35 eV and its dE/dP is 50.9 meV per GPa.", "The remaining notes are on the crystal's structure and ground state.", "The crystal's relaxation moved far from the starting structure."]}, "run_times": {"this_property": ["r²SCAN relaxation in a fixed cell, 9 runs (10 atoms, 392 k-points): from 13 s (2 steps) to 31 s (5 steps) on 16 vCPUs, summing to 3.2 min.", "r²SCAN single point with band energies, 3 runs (10 atoms): from 15 s (80 k-points, bands at 66 k-points) to 17 s (96 k-points, bands at 86 k-points) on 4 vCPUs (AMD EPYC), summing to 48 s.", "Together these used 55 vCPU-minutes."]}}